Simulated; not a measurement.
{"formula": "HgSe", "space_group": "F-43m", "property": "the optical frequencies, with the atoms that move in each", "method": {"name": "lattice dynamics at Γ, starting from the crystal as relaxed in PBE0", "program": "our DFT code", "run_in": "PBE0", "as_run": ["Our DFT code calculated the vibrations at Γ from displacements in PBE0, for the relaxed crystal. No second code here has checked a metal's vibrations in a hybrid."], "in_general": "The harmonic frequencies at the zone centre of the primitive cell are calculated in the ground state's own method and magnetic order, for a metal or an insulator. They leave out the longitudinal shift, anharmonicity and the rest of the zone, so they can't show that a crystal is stable. Against 15 or more crystals' measurements, r²SCAN's and HSE06's highest frequency was typically 2 or 3% off, more if soft. Our DFT code gives the force constants, or VASP the forces on displaced atoms, from which our own scripts take them. The scripts impose the crystal's symmetry and the acoustic sum rule, and find the modes."}, "structure": {"cell": {"a": 6.174}, "sites": [["Hg", "4a", 0, 0, 0], ["Se", "4c", 0.25, 0.25, 0.25]], "relaxed_in": "PBE0", "starting_structure": "a measured one from the Crystallography Open Database"}, "values": {"lowest_optical_vibration_at_Γ_in_cm⁻¹": 118, "highest_vibration_at_Γ_without_the_longitudinal_shift_in_cm⁻¹": 118}, "notes_on_the_results": {"notes": ["Our DFT code calculated the vibrations at Γ from displacements in PBE0, for the relaxed crystal. No second code here has checked a metal's vibrations in a hybrid.", "Optical vibrations at Γ in cm⁻¹: 118 (×3). Its kinetic energy is 72% Se and 28% Hg.", "Each element's frequency in cm⁻¹, if one of its atoms moved in every primitive cell, all in step, with the other atoms held, as a root mean square over sites and directions: Hg 63 and Se 100. The root mean square of all the frequencies at Γ, with the three acoustic ones as zero, is 83 cm⁻¹."]}, "run_times": {"this_calculation": ["Our DFT code, PBE0 finite-difference Γ-point phonons with their ground state (2 atoms, 15×15×15 k-mesh): 4.3 min on 32 vCPUs (AMD EPYC).", "Our DFT code, r²SCAN single point with band energies, 3 runs (2 atoms, 9×9×9 k-mesh): from 2 s (bands at 2 k-points) to 8 s (bands at 376 k-points) on 4 vCPUs (Intel Xeon), summing to 14 s.", "Together these used 2.3 vCPU-hours."]}}